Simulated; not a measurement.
{"formula": "Ca2Zn2I", "space_group": "P6_3/mmc", "property": "relaxed structure and formation energy", "method": {"name": "r²SCAN+rVV10", "program": "dft"}, "notes": ["A learned potential took the relaxation's first steps, and DFT finished it. No distortion of lower symmetry was looked for, except any that an order of spins or orbitals brings, so the crystal may be unstable against one.", "The values with spin–orbit coupling rest on a further run, with no atom moved. All the others leave it out.", "The hull is built from a list of measured and predicted phases of these elements, in the same method. Most of those were relaxed by a learned potential and then loosely by DFT, which in a few left the potential's cell as it was.", "The states at the Fermi level are averaged over about 0.1 eV.", "The formation energy is relative to fcc Ca, hcp Zn and solid I₂.", "Our list of phases has no other structure of this formula, so none was compared."], "values": {"formation_energy_eV_per_atom": -0.756, "energy_above_hull_meV_per_atom": 0, "cohesive_energy_eV_per_atom": 2.61, "band_gap_eV": 0.0, "states_at_fermi_level_per_eV_per_atom": 0.45, "unenhanced_sommerfeld_coefficient_mJ_per_K2_per_mol_of_atoms": 1.05, "density_g_per_cm3": 4.13, "volume_Å3_per_atom": 27.16, "magnetic_order": "none", "formation_energy_with_spin_orbit_eV_per_atom": -0.75, "band_gap_with_spin_orbit_eV": 0.0, "states_at_fermi_level_with_spin_orbit_per_eV_per_atom": 0.45, "dimensions_of_bonding": 3, "is_polar": false, "nearest_neighbours_Å": {"Zn–Zn": 2.48, "Ca–Zn": 3.11, "Ca–I": 3.41}, "neighbours": {"Ca": "6 Zn (3 at 3.11 and 3 at 3.15 Å) and 3 I at 3.41 Å", "Zn": "3 Zn at 2.48 Å and 6 Ca (3 at 3.11 and 3 at 3.15 Å)", "I": "6 Ca at 3.41 Å [ICa₆ trigonal prism]"}, "shortest_distances_of_other_pairs_Å": {"Ca–Ca": 3.83}, "lowest_mixture_of_other_formulas": [{"formula": "CaZn2", "space_group": "Imma", "share_of_atoms": 0.5, "formation_energy_eV_per_atom": -0.307, "structure_is_from": "the Materials Project"}, {"formula": "CaI2", "space_group": "P-3m1", "share_of_atoms": 0.3, "formation_energy_eV_per_atom": -1.849, "structure_is_from": "the Materials Project"}, {"formula": "Ca2Zn", "space_group": "I4/mmm", "share_of_atoms": 0.2, "formation_energy_eV_per_atom": -0.16, "structure_is_by_analogy": true}], "energy_above_that_mixture_meV_per_atom": -16}, "structure": {"cell": {"a": 4.287, "c": 17.064}, "sites": [["Ca", "4e", 0, 0, 0.1123], ["Zn", "4f", "1/3", "2/3", 0.5022], ["I", "2c", "1/3", "2/3", 0.25]], "relaxed_in": "r²SCAN+rVV10", "before_relaxation": {"source": "a guess, made by putting other elements into another crystal's structure, and relaxing or resizing it with learned potentials", "space_group": "P6_3/mmc", "cell": {"a": 4.295, "c": 17.193}, "sites": [["Ca", "4e", 0, 0, 0.1128], ["Zn", "4f", "1/3", "2/3", 0.5021], ["I", "2c", "1/3", "2/3", 0.25]]}}, "notes_on_the_results": {"notes": ["Through its 3 I, Ca shares a face with 1 Ca, and corners with 12 Ca (Ca–I–Ca 78 to 137°). That count leaves out Zn.", "The relaxed crystal is itself among the listed phases, one built by analogy with a form of Ca₂Ga₂I.", "No lower state came from starting with parallel spins."], "on_the_method": {"known_error": "On compounds with a large volume per atom in our tests, it missed measured formation enthalpies by 0.06 eV per atom and volumes by 1.7% on average. Its competing phases and elements may have used any of our builds. Put on one zero, their energies agreed within 0.13 meV per atom in nine of ten, but about one magnetic run in fifty ended in another state."}}, "run_times": {"relaxation_and_ground_state": ["The learned potential PET-MAD, first guess at the structure, which DFT may not use (10 atoms): 10 s on 4 vCPUs (Intel Xeon).", "r²SCAN+rVV10 single point, 5 runs (10 atoms): from 5 s (128 k-points, light settings) to 18 s (54 k-points, spin-polarised) on 4 vCPUs, summing to 48 s.", "r²SCAN+rVV10 relaxation (10 atoms, 243 k-points, 4 steps): 6 s on 16 vCPUs (AMD EPYC).", "r²SCAN+rVV10 single point with band energies (10 atoms, 243 k-points, bands at 90 k-points): 12 s on 16 vCPUs (Intel Xeon).", "r²SCAN+rVV10 single point with density of states (10 atoms, 98 k-points, 784-point k-mesh for the density of states): 8 s on 16 vCPUs (AMD EPYC).", "r²SCAN+rVV10+SOC single point with density of states (10 atoms, 98 k-points, 784-point k-mesh for the density of states): 29 s on 16 vCPUs (Intel Xeon).", "Together these used 19 vCPU-minutes."]}}